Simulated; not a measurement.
{"formula": "ErZnGa", "space_group": "P6_3mc", "property": "electron–phonon coupling and superconductivity", "method": {"name": "Harmonic phonons and their coupling to the electrons by linear response in r²SCAN, without spin–orbit coupling, and then the isotropic Eliashberg equations, with an assumed μ* of 0.13, the conventional value (arXiv:cond-mat/9604124), which we take at the phonons' root mean square energy", "program": "our DFT code", "known_error": "In our tests on 39 superconductors it gave 0.3 to 5.5 times the measured transition temperature, and typically 1.3 times, on 20 its λ was typically 1.5 times the value inferred from experiment, and a few metals that hardly superconduct, or don't, got transitions of up to 12 K, but no crystal in those tests has 4f moments."}, "notes": ["The mesh of phonons stands for a supercell 13 Å wide. The electrons' smearing of 0.4 eV, with which the phonons were calculated, can hide a weak charge-density wave. For the sums over the Fermi surface, the phonons and their coupling were interpolated onto a much denser mesh.", "With an eighth of the points on the mesh for the Fermi surface, λ comes out within 1%. The full mesh's density of states is within 3% of the converged one. The phonons' own mesh wasn't refined. At q = (0.5, 0, 0) and q = (0.5, 0, 0.5) in the reciprocal axes of the cell that is given, where a distortion would double the primitive cell, the phonons are merely interpolated, so an instability there could be missed.", "The 4f moments of Er, which would break the pairs and could remove any transition, are left out.", "A transition temperature of zero means that none was found down to 0.1 K.", "The remaining notes are on the crystal's structure and ground state.", "Er is calculated as trivalent, with its 4f electrons held in the core, so their moment and levels are left out. Its PAW file is pslibrary's, regenerated with an added f projector that was set by agreement with VASP."], "caution": "The crystal's structure or ground state is in some doubt; see the notes after the results.", "structure": {"cell": {"a": 4.351, "c": 7.054}, "sites": [["Er", "2a", 0, 0, 0], ["Zn", "2b", "1/3", "2/3", 0.2098], ["Ga", "2b", "1/3", "2/3", 0.7845]], "relaxed_in": "r²SCAN", "starting_structure": "a calculated one from the Materials Project"}, "values": {"electron_phonon_coupling_lambda": 0.1, "lambda_by_the_element_that_moves": {"Er": 0.03, "Zn": 0.03, "Ga": 0.03}, "three_lowest_branches_share_of_lambda_percent": 17, "most_strongly_coupled_share_of_the_zone_that_gives_half_of_lambda_percent": 20, "superconducting_temperature_without_4f_moments_K": 0.0, "superconducting_temperature_at_other_mu_star_without_4f_moments_K": {"0.10": 0, "0.16": 0}, "superconducting_temperature_anisotropic_without_4f_moments_K": 0.0, "sommerfeld_coefficient_with_phonon_enhancement_mJ_per_K2_per_mol_of_formula_units": 0.87, "states_of_both_spins_at_fermi_level_per_eV_per_atom": 0.11, "plasma_energy_eV": 2.6, "root_mean_square_fermi_speed_1e6_m_per_s": 0.68, "coupling_weighted_logarithmic_mean_phonon_energy_meV": 15, "coupling_weighted_root_mean_square_phonon_energy_meV": 18, "lambda_times_mean_square_phonon_energy_meV2": 30, "phonon_energy_below_which_half_of_lambda_lies_meV": 16, "highest_phonon_energy_meV": 28}, "ground_state": {"method": "r²SCAN", "program": "our DFT code", "energy_above_hull_meV_per_atom": 0, "magnetic_order_without_4f_moments": "none"}, "repeats": [{"of": "Eliashberg theory", "report": ["Superconductivity: VASP repeated it on the same r²SCAN crystal, by moving atoms in a supercell of 108 atoms, 13.0 Å wide, and worked out the matrix elements between 600 points of the Fermi surface. Our own sum over them gives λ = 0.10, with 0.11 states per eV per atom at VASP's Fermi level. The phonons that couple have a logarithmic mean of 15.0 meV and a root mean square of 17.4 meV, so λ⟨ω²⟩ = 30 meV². By McMillan's formula with μ* = 0.13, that leaves no transition above 0.2 K. On VASP's own bands, γ is then 0.88 mJ/(mol K²). The anisotropic equations weren't repeated. A soft phonon that lies between the supercell's own wavevectors can be missed, which puts λ too low.", "The f projector that our DFT code uses for Er was set by agreement with VASP, so the two codes aren't wholly independent here.", "VASP took the crystal as our DFT code had relaxed it, so that structure is unchecked. VASP's values come from a supercell of 108 atoms, 13.0 Å wide, with phonons that are interpolated plainly. The repeat's λ is our own sum over VASP's matrix elements."]}], "notes_on_the_results": {"notes": ["The remaining notes are on the crystal's structure and ground state.", "Learned potentials relaxed some other structures of this formula and put them higher, and DFT didn't calculate them, so one may still be lower."]}, "run_times": {"this_property": ["Our DFT code, r²SCAN single point, 2 runs (6 atoms): 8 s (108 k-points) and 16 s (1,008 k-points) on 4 vCPUs (AMD EPYC).", "Our DFT code, r²SCAN relaxation (6 atoms, 486 k-points, 3 steps): 19 s on 4 vCPUs (AMD EPYC).", "Our DFT code, r²SCAN DFPT electron–phonon coupling with its ground state, Boltzmann resistivity and Eliashberg equations (6 atoms, 486 k-points, 18-point q-mesh, 9,216-point fine k- and q-mesh): 10 min on 60 vCPUs (Intel Xeon).", "Together these used 10 vCPU-hours."]}}